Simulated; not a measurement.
{"formula": "YAlO3", "space_group": "R-3c", "property": "large polarons", "method": {"name": "r²SCAN, by Fröhlich's model and Feynman's solution of it, from the band masses, the Born charges and the vibrations at Γ", "program": "dft", "known_error": "In our tests on six simple semiconductors and halides, the electrons' coupling lay within 20% of the value that follows from measurements in five (listed by Devreese, arXiv:cond-mat/0004497) and was half of it in CuCl (whose measured phonon we took from memory), and holes, edges of d or f bands and compounds of Pb, Bi or Po weren't tested."}, "notes": ["Masses are in electron masses, at the polar phonons' energy from each band edge, and α is the Fröhlich coupling. The model leaves out short-range forces, which can trap a carrier whatever its α.", "Here k is in the reciprocal vectors of the cell that is given.", "The remaining notes are on the crystal's structure and ground state.", "The gap in r²SCAN is typically 20 to 30% too narrow, by our tests."], "caution": "The crystal's structure or ground state is in some doubt; see the notes after the results.", "values": {"electron_frohlich_coupling": 3.76, "electron_polaron_binding_meV": 260, "electron_polaron_mass_m_e": 3.2, "hole_frohlich_coupling": 3.82, "hole_polaron_binding_meV": 269, "hole_polaron_mass_m_e": null, "mean_longitudinal_polar_phonon_meV": 65}, "structure": {"cell": {"a": 5.261, "c": 12.638}, "sites": [["Y", "6a", 0, 0, 0.25], ["Al", "6b", 0, 0, 0], ["O", "18e", 0.4264, 0, 0.25]], "relaxed_in": "r²SCAN", "starting_structure": "a calculated one from the Open Quantum Materials Database"}, "ground_state": {"method": "r²SCAN", "program": "dft", "energy_above_hull_meV_per_atom": 26, "magnetic_order": "none"}, "notes_on_the_results": {"notes": ["ε∞ is 3.95 and ε₀ is 42.8, and 1/ε∞ − 1/ε₀, as a mean over directions, is 0.223. The longitudinal polar modes that screen most lie between 32 and 98 meV. One mean stands for them only roughly.", "Electrons, at a point near k = (0.12, 0, 0.13): the conductivity mass is 1.3, and α uses ⟨√m⟩² = 1.3. Summed over the polar modes, α is 3.76, and with a mean phonon of 65 meV the length √(ħ/2mω) is 6.8 Å. The polaron is bound by 260 meV, and its mass is 3.2.", "Holes, at Γ: the conductivity mass is 1.2, and α uses ⟨√m⟩² = 1.4. Summed over the polar modes, α is 3.82, and with a mean phonon of 67 meV the length √(ħ/2mω) is 6.4 Å. The polaron is bound by 269 meV, and its mass is 4.1. With the band's anisotropy, the coupling adds to the polaron's mass, to first order, as α = 5.37 would in a round band. By direction and band, the masses run from about 0.43 to 2.8 or more, so one mass stands for them only roughly. The band is no ellipsoid, and by a rough estimate its warping could change the polaron's mass by over a fifth. So the polaron's mass counts as no value. Another valley at the zone-boundary point k = (0, 0.5, 1), 0.12 eV further from the gap, is left out.", "Each band within 0.12 eV of an edge is calculated out to 0.4 Å⁻¹ from it, and interpolated smoothly between the calculated directions. The conductivity mass is from the carriers' mean squared speed in those bands, by Boltzmann's weights. Their kT is set to two fifths of the phonons' energy, so that a parabolic band's current would be carried at that energy.", "For the coupling and the range of masses, a band is taken as a parabola in each direction, which understates α and the polaron's mass where it flattens further out. Where it doesn't reach the phonons' energy, the parabola is fitted where it comes nearest to that, and is rough. In the coupling, a split-off band counts by its Boltzmann factor at 300 K, or is left out if it's over 0.04 eV away and flat in some direction. A polaron's mass is the conductivity mass times the factor that Feynman's whole solution gives for the ellipsoid that best fits its band.", "The remaining notes are on the crystal's structure and ground state.", "The crystal lies 26 meV per atom above another structure of this formula, one from the Materials Project in space group Pnma."]}, "run_times": {"this_property": ["r²SCAN DFPT Γ-point phonons, permittivity and Born charges with their ground state (10 atoms, 108 k-points, further k-points of its own for the field's response): 11 s on 16 vCPUs (AMD EPYC).", "r²SCAN single point with band energies, 5 runs (10 atoms, 108 k-points): from 5 s (bands at 5 k-points) to 17 s (bands at 203 k-points) on 4 vCPUs (AMD EPYC), summing to 43 s.", "Together these used 5.8 vCPU-minutes."]}}